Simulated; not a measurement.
{"formula": "AlF3", "space_group": "Im-3", "property": "infrared spectrum", "method": {"name": "r²SCAN, from the harmonic vibrations at Γ and the Born charges", "program": "dft", "known_error": "In our tests of r²SCAN on 200 measured infrared and Raman lines of 41 crystals, half of the frequencies were within 1.6% and nine in ten within 7%, soft ones worst, but no intensity was compared with a measurement."}, "notes": ["By symmetry, the optical modes are 2Ag + 2Eg + 4Tg, seen in Raman spectra alone; 7Tu, seen in infrared spectra alone; and 2Au + 2Eu, seen in neither.", "Only a few kinds of bond are examined in naming a mode's motion, so it may also stretch others.", "The lines are at their harmonic, transverse frequencies. Stability away from Γ wasn't calculated. Intensities are areas, averaged over directions and for a mole of the formula as it's written. A relative one has the largest as 100, and is null where symmetry forbids the line. Only the main shares of the kinetic energy are given.", "The remaining notes are on the crystal's structure and ground state.", "The gap of a halide in r²SCAN is typically 25 to 35% too narrow, by our tests."], "values": {"infrared_active_lines": 7, "strongest_line_cm-1": 655, "its_intensity_km_per_mol": 828, "total_intensity_km_per_mol": 1478, "highest_polar_longitudinal_frequency_cm-1": 807, "lines": [{"frequency_cm-1": 89, "symmetry": "Eg", "relative_intensity": null, "raman_active": true, "kinetic_energy": "F 100%"}, {"frequency_cm-1": 159, "symmetry": "Ag", "relative_intensity": null, "raman_active": true, "kinetic_energy": "F 100%"}, {"frequency_cm-1": 227, "symmetry": "Tu", "relative_intensity": 0, "raman_active": false, "kinetic_energy": "F 97%"}, {"frequency_cm-1": 239, "symmetry": "Au", "relative_intensity": null, "raman_active": false, "kinetic_energy": "Al 73%, F 27%"}, {"frequency_cm-1": 240, "symmetry": "Eu", "relative_intensity": null, "raman_active": false, "kinetic_energy": "Al 74%, F 26%"}, {"frequency_cm-1": 253, "symmetry": "Tg", "relative_intensity": null, "raman_active": true, "kinetic_energy": "F 100%"}, {"frequency_cm-1": 264, "symmetry": "Tu", "relative_intensity": 2, "raman_active": false, "kinetic_energy": "F 92%"}, {"frequency_cm-1": 277, "symmetry": "Tg", "relative_intensity": null, "raman_active": true, "kinetic_energy": "F 100%"}, {"frequency_cm-1": 279, "symmetry": "Tu", "relative_intensity": 0, "raman_active": false, "kinetic_energy": "F 97%"}, {"frequency_cm-1": 346, "symmetry": "Tu", "relative_intensity": 72, "raman_active": false, "kinetic_energy": "F 57%, Al 43%"}, {"frequency_cm-1": 370, "symmetry": "Ag", "relative_intensity": null, "raman_active": true, "kinetic_energy": "F 100%"}, {"frequency_cm-1": 383, "symmetry": "Eg", "relative_intensity": null, "raman_active": true, "kinetic_energy": "F 100%"}, {"frequency_cm-1": 485, "symmetry": "Tg", "relative_intensity": null, "raman_active": true, "kinetic_energy": "F 100%", "motion": "stretches Al–F"}, {"frequency_cm-1": 578, "symmetry": "Tu", "relative_intensity": 3, "raman_active": false, "kinetic_energy": "Al 93%", "motion": "stretches Al–F"}, {"frequency_cm-1": 581, "symmetry": "Tu", "relative_intensity": 0, "raman_active": false, "kinetic_energy": "Al 93%", "motion": "stretches Al–F"}, {"frequency_cm-1": 642, "symmetry": "Au", "relative_intensity": null, "raman_active": false, "kinetic_energy": "F 73%, Al 27%", "motion": "stretches Al–F"}, {"frequency_cm-1": 645, "symmetry": "Eu", "relative_intensity": null, "raman_active": false, "kinetic_energy": "F 74%, Al 26%", "motion": "stretches Al–F"}, {"frequency_cm-1": 655, "symmetry": "Tu", "relative_intensity": 100, "raman_active": false, "kinetic_energy": "F 76%, Al 24%", "motion": "stretches Al–F"}, {"frequency_cm-1": 673, "symmetry": "Tg", "relative_intensity": null, "raman_active": true, "kinetic_energy": "F 100%", "motion": "stretches Al–F"}]}, "structure": {"cell": {"a": 7.064}, "sites": [["Al", "8c", 0.25, 0.25, 0.25], ["F", "24g", 0, 0.2125, 0.2829]], "relaxed_in": "r²SCAN", "starting_structure": "a calculated one from the Open Quantum Materials Database"}, "ground_state": {"method": "r²SCAN", "program": "dft", "energy_above_hull_meV_per_atom": 0, "magnetic_order": "none"}, "notes_on_the_results": {"notes": ["The Born charges, as means over directions and each element's atoms, are 2.96 for Al and −0.99 for F. A line's dipole needn't follow from the mean Born charges, since their principal values run from −1.55 to −0.70 for F. A flat surface's strongest phonon polariton, at which the permittivity is −1, lies at 752 cm⁻¹."]}, "run_times": {"this_property": ["r²SCAN DFPT Γ-point phonons, permittivity and Born charges with their ground state (16 atoms, 4×4×4 k-mesh, further k-points of its own for the field's response): 10 s on 16 vCPUs (AMD EPYC)."]}}